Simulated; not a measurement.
{"formula": "La2Cu3", "space_group": "Cmce", "property": "Bader charges", "method": {"name": "r²SCAN, with Bader's analysis of the density", "program": "our DFT code", "known_error": "In our tests on over 100 crystals, our DFT code's and VASP's mean charges of an element differed by 0.01 e in the median, and by about 0.3 e at most, in perchlorates, where our DFT code's match a calculation with all the electrons."}, "notes": ["Sites are numbered by element in the order of the structure's list, and are given only where an element's atoms differ by 0.05 e or more.", "A Bader charge is not an oxidation state: in a salt it's usually smaller, and in an alloy it also counts how the atoms share the space.", "Our own script averages the atoms' charges, and gives any maximum of the density on a bond between two like atoms of a non-metal or metalloid to those atoms.", "Electrons between the atoms, as in an electride, count as an atom's unless the density has a maximum there."], "structure": {"cell": {"a": 5.056, "b": 10.025, "c": 8.253}, "sites": [["La", "8f", 0, 0.16, 0.3979], ["Cu", "4a", 0, 0, 0], ["Cu", "8e", 0.25, 0.4086, 0.25]], "relaxed_in": "r²SCAN", "starting_structure": "a calculated one from the Alexandria database"}, "values": {"mean_charges_e": {"La": 1.11, "Cu": -0.74}, "charges_of_unlike_sites_e": {"Cu1": -0.77, "Cu2": -0.72}, "mean_basin_volumes_Å3": {"La": 24.1, "Cu": 18.8}}, "ground_state": {"method": "r²SCAN", "program": "our DFT code", "energy_above_hull_meV_per_atom": 52, "magnetic_order": "none"}, "notes_on_the_results": {"notes": ["The remaining notes are on the crystal's structure and ground state.", "Another structure of this formula, one from Alexandria in space group Cmcm, lies 44 meV per atom below the crystal."]}, "run_times": {"this_property": ["Our DFT code, r²SCAN single point with Bader charges (10 atoms, 480 k-points): 67 s on 4 vCPUs (Intel Xeon)."]}}